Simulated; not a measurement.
{"formula": "MnSn2F6", "space_group": "C2/c", "property": "electric field gradients and quadrupole couplings", "method": {"name": "r²SCAN+U+rVV10 (U = 1.7 eV on Mn)", "program": "dft", "known_error": "In our tests on 74 crystals, none a known magnet or with a U, 83 quadrupole couplings lay typically 10% from the measured ones, but small ones can be far off, and in four salts with nearly degenerate d orbitals Fe's Mössbauer splittings were mostly 1.6 to 3 times too large."}, "notes": ["The gradients are for atoms at rest. Vzz is the tensor's principal value of largest size. A coupling is the size of eQVzz/h, for the isotope's tabulated quadrupole moment Q (Stone, IAEA, INDC(NDS)-0833, 2021). A site's number counts its element's sites in the structure's order.", "Spin–orbit coupling is left out, which can move the gradients at and beside Sn. In our tests it moved some heavy elements' by next to nothing, and Bi's in Bi₂Se₃ by over half.", "The gradients are those of the magnetic state, whose order, uneven filling of the orbitals or slight distortion can give a site a gradient or an asymmetry that the structure's symmetry forbids. Where it makes a site's atoms differ, the largest is given. An NQR line leaves out the hyperfine field of that order, which would split it.", "The remaining notes are on the crystal's structure and ground state.", "In our tests on five chlorides and bromides, the gap in r²SCAN with a U was up to 1.5 eV too narrow. We have tested no fluoride, whose gap may be several eV too narrow.", "r²SCAN+U+rVV10 can choose the wrong magnetic order, or give one to a crystal that really has none."], "caution": "The crystal's structure or ground state is in some doubt; see the notes after the results.", "values": {"sites": {"Mn": {"Vzz_1e21_V_per_m2": -3.36, "asymmetry": 0.48, "Vzz_axis": "at 38° to its shortest bond (to F)", "isotope": "55Mn", "quadrupole_coupling_size_MHz": 26.8, "highest_NQR_line_MHz": 7.72}, "Sn": {"Vzz_1e21_V_per_m2": -15.7, "asymmetry": 0.57}, "F1": {"Vzz_1e21_V_per_m2": 6.74, "asymmetry": 0.78}, "F2": {"Vzz_1e21_V_per_m2": 5.15, "asymmetry": 0.63}, "F3": {"Vzz_1e21_V_per_m2": 2.92, "asymmetry": 0.6}}}, "structure": {"cell": {"a": 9.199, "b": 13.204, "c": 5.283, "beta": 100.57}, "sites": [["Mn", "4e", 0, 0.0842, 0.25], ["Sn", "8f", 0.1829, 0.3986, 0.0384], ["F", "8f", 0.1206, 0.4336, 0.6398], ["F", "8f", 0.1267, 0.1794, 0.0767], ["F", "8f", 0.1441, 0.0172, 0.5661]], "relaxed_in": "r²SCAN+U+rVV10 (U = 1.7 eV on Mn)", "starting_structure": "a calculated one from the Alexandria database"}, "ground_state": {"method": "r²SCAN+U+rVV10", "program": "dft", "energy_above_hull_meV_per_atom": 87, "magnetic_order": "ferromagnetic", "kind_of_order_is_decided_in_this_method": false}, "notes_on_the_results": {"notes": ["By Löwdin's projections, Mn's d orbitals hold 5.19 electrons, and dxy + dx²−y² − (dxz + dyz)/2 − dz² is −0.02, with z along the axis of Vzz. These counts move charge from anions to cations, so they compare only between sites with like neighbours, and to about 0.03 electron. A positive imbalance makes Vzz more positive, but uneven p orbitals, which aren't counted, often outweigh it.", "The remaining notes are on the crystal's structure and ground state.", "The magnetic order is undecided, since the lowest states are too close to rank with confidence.", "The gap depends on the order: in r²SCAN+U+rVV10 and on the same k-points, another state, with opposed spins and no net moment, has a gap that is 0.15 eV wider."]}, "run_times": {"this_property": ["r²SCAN+U+rVV10 single point with electric field gradients (18 atoms, 128 k-points, spin-polarised): 35 s on 16 vCPUs (AMD EPYC).", "r²SCAN+U+rVV10 single point (18 atoms, 128 k-points, spin-polarised): 44 s on 16 vCPUs (AMD EPYC).", "Together these used 21 vCPU-minutes."]}}